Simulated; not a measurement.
{"formula": "FeIr4Zn2Ge", "space_group": "P4/mmm", "property": "band gap", "method": {"name": "HSE06, without phonons or spin–orbit coupling", "program": "dft", "known_error": "In our tests HSE06 closed several narrow gaps, of up to 0.3 eV, and an optical one of 0.75 eV. A zero can also be false where the real crystal has a lower symmetry."}, "notes": ["The remaining notes are on the crystal's structure and ground state.", "r²SCAN puts the magnetic metals Cr, Fe and Co too low in energy beside many of their compounds, so one that has been made can seem unstable, most of all where that element is among its competing phases.", "r²SCAN can give a metal moments that are too large, or that the real one lacks, and can choose the wrong order."], "structure": {"cell": {"a": 4.252, "c": 6.007}, "sites": [["Fe", "1a", 0, 0, 0], ["Ir", "4i", 0, 0.5, 0.2536], ["Zn", "1b", 0, 0, 0.5], ["Zn", "1c", 0.5, 0.5, 0], ["Ge", "1d", 0.5, 0.5, 0.5]], "relaxed_in": "r²SCAN", "starting_structure": "a calculated one from the Open Quantum Materials Database"}, "values": {"band_gap_eV": 0.0}, "ground_state": {"method": "r²SCAN", "program": "dft", "energy_above_hull_meV_per_atom": 7, "band_gap_eV": 0.0, "band_gap_with_spin_orbit_eV": 0.0, "magnetic_order": "ferromagnetic"}, "notes_on_the_results": {"notes": ["Neither spin has a gap at the Fermi level in HSE06."]}, "run_times": {"this_property": ["HSE06 single point with band energies (8 atoms, 245 k-points, bands at 7 k-points, spin-polarised): 67 s on 16 vCPUs (AMD EPYC).", "HSE06 single point (8 atoms, 245 k-points, spin-polarised): 41 s on 16 vCPUs (AMD EPYC).", "Together these used 29 vCPU-minutes."]}}